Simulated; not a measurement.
{"formula": "LaCu6", "space_group": "Pnma", "property": "relaxed structure and formation energy", "method": {"name": "r²SCAN", "program": "dft", "known_error": "On alloys and other crystals with few anions or none in our tests, it missed measured formation enthalpies by 0.05 eV per atom and volumes by 1.5% on average. Its competing phases and elements may have used any of our builds. Put on one zero, their energies agreed within 0.13 meV per atom in nine of ten, but about one magnetic run in fifty ended in another state."}, "notes": ["A learned potential took the relaxation's first steps, and DFT finished it. No distortion of lower symmetry was looked for, except any that an order of spins or orbitals brings, so the crystal may be unstable against one.", "The hull is built from a list of measured and predicted phases of these elements, in the same method. Most of those were relaxed by a learned potential and then loosely by DFT, which in a few left the potential's cell as it was.", "In our tests the cohesive energies of 22 transition metals missed by 0.4 eV per atom on average, and a compound carries its elements' errors in proportion.", "The states at the Fermi level are averaged over about 0.1 eV.", "A label such as Cu1 counts that element's sites, in the structure's order.", "The formation energy is relative to double hcp La and fcc Cu."], "caution": "Some of these results are doubtful; see the notes after them.", "structure": {"cell": {"a": 8.071, "b": 5.095, "c": 10.137}, "sites": [["La", "4c", 0.2382, 0.25, 0.0635], ["Cu", "4c", 0.0992, 0.25, 0.5155], ["Cu", "4c", 0.1801, 0.25, 0.7547], ["Cu", "4c", 0.3503, 0.25, 0.3591], ["Cu", "4c", 0.4347, 0.25, 0.6012], ["Cu", "8d", 0.0653, 0.0038, 0.3099]], "relaxed_in": "r²SCAN", "before_relaxation": {"source": "a calculated one from the Materials Project", "space_group": "Pnma", "cell": {"a": 8.12, "b": 5.155, "c": 10.226}, "sites": [["La", "4c", 0.2379, 0.25, 0.0649], ["Cu", "4c", 0.0993, 0.25, 0.5158], ["Cu", "4c", 0.1822, 0.25, 0.7534], ["Cu", "4c", 0.3529, 0.25, 0.3588], ["Cu", "4c", 0.4394, 0.25, 0.5984], ["Cu", "8d", 0.0645, 0.0052, 0.3097]]}}, "values": {"formation_energy_eV_per_atom": -0.11, "energy_above_hull_meV_per_atom": 12, "cohesive_energy_eV_per_atom": 4.01, "band_gap_eV": 0.0, "states_at_fermi_level_per_eV_per_atom": 0.43, "unenhanced_sommerfeld_coefficient_mJ_per_K2_per_mol_of_atoms": 1.01, "density_g_per_cm3": 8.29, "volume_Å3_per_atom": 14.89, "magnetic_order": "none", "dimensions_of_bonding": 3, "is_polar": false, "nearest_neighbours_Å": {"Cu–Cu": 2.45, "La–Cu": 2.91}, "neighbours": {"La": "19 Cu at 2.91 to 3.36 Å", "Cu1": "9 Cu at 2.45 to 3.03 Å and 3 La (2 at 2.91 and 1 at 3.02 Å)", "Cu2": "9 Cu at 2.45 to 2.77 Å and 3 La (1 at 3.17 and 2 at 3.27 Å) [icosahedron]", "Cu3": "10 Cu (8 at 2.55 to 2.77 and 2 at 3.11 Å) and 4 La (1 at 3.13, 1 at 3.23 and 2 at 3.36 Å)", "Cu4": "8 Cu at 2.46 to 3.11 Å and 3 La (2 at 2.93 and 1 at 2.96 Å)", "Cu5": "9 Cu at 2.45 to 2.74 Å and 3 La (1 at 3.12, 1 at 3.19 and 1 at 3.29 Å) [icosahedron]"}, "lowest_mixture_of_other_formulas": [{"formula": "LaCu5", "space_group": "P6/mmm", "share_of_atoms": 0.75, "formation_energy_eV_per_atom": -0.137, "structure_is_from": "the Materials Project"}, {"formula": "LaCu13", "space_group": "Fm-3c", "share_of_atoms": 0.25, "formation_energy_eV_per_atom": -0.077, "structure_is_from": "the Materials Project"}], "energy_above_that_mixture_meV_per_atom": 12}, "measured": ["Measured at an unlisted temperature, in space group P2_1/c: a = 5.143 Å, b = 10.204 Å, c = 8.144 Å and β = 91.49° (Asano et al., Journal of the Physical Society of Japan 54, 3358, 1985; COD 1523993). The relaxed volume is 2.4% smaller. The relaxed crystal is more symmetric than the measured one: its cell's shape differs by strains of up to 1.4%, and its atoms are displaced by up to 0.25 Å.", "Measured on LaCu6 (phase not stated): Sommerfeld coefficient 1.1 mJ/(K²·mol of atoms).", "Measured on LaCu6 (phase not stated): band gap 0 eV (a metal, no gap).", "Measured: volume 15.47 Å³/atom (diffraction)."], "notes_on_the_results": {"notes": ["Another structure of this formula, a measured one (COD 1523993) in space group P2_1/c, lies 2 meV per atom below the crystal, which counts as a tie, and has nearly the same volume.", "The relaxed crystal is itself among the listed phases, one from the Materials Project, and the Materials Project or the COD lists a sample in its space group.", "No lower state came from starting with parallel spins."]}, "run_times": {"relaxation_and_ground_state": ["The learned potential PET-MAD, first guess at the structure, which DFT may not use (28 atoms): 13 s on 4 vCPUs (Intel Xeon).", "r²SCAN single point (28 atoms, 24 k-points, spin-polarised): 38 s on 4 vCPUs (Intel Xeon).", "r²SCAN single point, 4 runs (28 atoms): from 16 s (90 k-points, light settings) to 25 s (90 k-points, spin-polarised, light settings) on 16 vCPUs (AMD EPYC), summing to 87 s.", "r²SCAN relaxation (28 atoms, 96 k-points, 5 steps): 29 s on 16 vCPUs (AMD EPYC).", "r²SCAN single point with band energies (28 atoms, 108 k-points, bands at 129 k-points): 51 s on 16 vCPUs (AMD EPYC).", "Together these used 48 vCPU-minutes."]}}